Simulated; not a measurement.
{"formula": "La5Gd3O12", "space_group": "P1", "property": "infrared spectrum", "method": {"name": "r²SCAN, from the harmonic vibrations at Γ and the Born charges, with those charges from Berry phases, and with the electronic permittivity in HSE06", "program": "dft", "known_error": "In our tests of r²SCAN on 200 measured infrared and Raman lines of 41 crystals, half of the frequencies were within 1.6% and nine in ten within 7%, soft ones worst, but no intensity was compared with a measurement; none of those tests was on a magnet."}, "notes": ["In our tests HSE06's electronic permittivity was 5% below the measured one in MnO, and 7 to 25% below PBEsol+U's in four oxides.", "By symmetry, the optical modes are 117A, seen in both Raman and infrared spectra.", "Only a few kinds of bond are examined in naming a mode's motion, so it may also stretch others.", "The lines are at their harmonic, transverse frequencies. Stability away from Γ wasn't calculated. Intensities are areas, averaged over directions and for a mole of the formula as it's written. A relative one has the largest as 100. Only the main shares of the kinetic energy are given.", "The remaining notes are on the crystal's structure and ground state.", "The gap in r²SCAN is typically 20 to 30% too narrow, by our tests.", "r²SCAN can choose the wrong magnetic order, or give one to a crystal that really has none."], "caution": "Some of these results are doubtful; see the notes after them.", "values": {"infrared_active_lines": 117, "strongest_line_cm-1": 230, "its_intensity_km_per_mol": 2370, "total_intensity_km_per_mol": 17720, "highest_polar_longitudinal_frequency_cm-1": 571, "lines": [{"frequency_cm-1": 72, "symmetry": "A", "relative_intensity": 0, "raman_active": true, "kinetic_energy": "La 84%"}, {"frequency_cm-1": 77, "symmetry": "A", "relative_intensity": 0, "raman_active": true, "kinetic_energy": "La 84%"}, {"frequency_cm-1": 79, "symmetry": "A", "relative_intensity": 0, "raman_active": true, "kinetic_energy": "La 76%, Gd 17%"}, {"frequency_cm-1": 80, "symmetry": "A", "relative_intensity": 0, "raman_active": true, "kinetic_energy": "La 75%, Gd 19%"}, {"frequency_cm-1": 87, "symmetry": "A", "relative_intensity": 0, "raman_active": true, "kinetic_energy": "La 58%, Gd 37%"}, {"frequency_cm-1": 89, "symmetry": "A", "relative_intensity": 0, "raman_active": true, "kinetic_energy": "La 63%, Gd 32%"}, {"frequency_cm-1": 90, "symmetry": "A", "relative_intensity": 0, "raman_active": true, "kinetic_energy": "La 61%, Gd 34%"}, {"frequency_cm-1": 91, "symmetry": "A", "relative_intensity": 0, "raman_active": true, "kinetic_energy": "Gd 49%, La 46%"}, {"frequency_cm-1": 93, "symmetry": "A", "relative_intensity": 0, "raman_active": true, "kinetic_energy": "Gd 68%, La 27%"}, {"frequency_cm-1": 94, "symmetry": "A", "relative_intensity": 0, "raman_active": true, "kinetic_energy": "Gd 55%, La 40%"}, {"frequency_cm-1": 96, "symmetry": "A", "relative_intensity": 0, "raman_active": true, "kinetic_energy": "Gd 56%, La 39%"}, {"frequency_cm-1": 96, "symmetry": "A", "relative_intensity": 0, "raman_active": true, "kinetic_energy": "Gd 52%, La 43%"}, {"frequency_cm-1": 109, "symmetry": "A", "relative_intensity": 0, "raman_active": true, "kinetic_energy": "La 76%, Gd 21%"}, {"frequency_cm-1": 110, "symmetry": "A", "relative_intensity": 0, "raman_active": true, "kinetic_energy": "La 79%, Gd 17%"}, {"frequency_cm-1": 111, "symmetry": "A", "relative_intensity": 0, "raman_active": true, "kinetic_energy": "La 70%, Gd 26%"}, {"frequency_cm-1": 112, "symmetry": "A", "relative_intensity": 0, "raman_active": true, "kinetic_energy": "La 55%, Gd 40%"}, {"frequency_cm-1": 118, "symmetry": "A", "relative_intensity": 0, "raman_active": true, "kinetic_energy": "La 54%, Gd 42%"}, {"frequency_cm-1": 118, "symmetry": "A", "relative_intensity": 0, "raman_active": true, "kinetic_energy": "Gd 50%, La 45%"}, {"frequency_cm-1": 118, "symmetry": "A", "relative_intensity": 0, "raman_active": true, "kinetic_energy": "La 66%, Gd 30%"}, {"frequency_cm-1": 126, "symmetry": "A", "relative_intensity": 0, "raman_active": true, "kinetic_energy": "La 55%, Gd 43%"}, {"frequency_cm-1": 127, "symmetry": "A", "relative_intensity": 0, "raman_active": true, "kinetic_energy": "La 53%, Gd 46%"}, {"frequency_cm-1": 128, "symmetry": "A", "relative_intensity": 0, "raman_active": true, "kinetic_energy": "La 60%, Gd 39%"}, {"frequency_cm-1": 130, "symmetry": "A", "relative_intensity": 0, "raman_active": true, "kinetic_energy": "Gd 69%, La 26%"}, {"frequency_cm-1": 132, "symmetry": "A", "relative_intensity": 0, "raman_active": true, "kinetic_energy": "La 72%, Gd 24%"}, {"frequency_cm-1": 134, "symmetry": "A", "relative_intensity": 0, "raman_active": true, "kinetic_energy": "La 58%, Gd 38%"}, {"frequency_cm-1": 139, "symmetry": "A", "relative_intensity": 0, "raman_active": true, "kinetic_energy": "La 57%, Gd 37%"}, {"frequency_cm-1": 139, "symmetry": "A", "relative_intensity": 0, "raman_active": true, "kinetic_energy": "La 49%, Gd 46%"}, {"frequency_cm-1": 141, "symmetry": "A", "relative_intensity": 0, "raman_active": true, "kinetic_energy": "Gd 67%, La 28%"}, {"frequency_cm-1": 143, "symmetry": "A", "relative_intensity": 0, "raman_active": true, "kinetic_energy": "Gd 51%, La 44%"}, {"frequency_cm-1": 144, "symmetry": "A", "relative_intensity": 0, "raman_active": true, "kinetic_energy": "La 55%, Gd 40%"}, {"frequency_cm-1": 163, "symmetry": "A", "relative_intensity": 0, "raman_active": true, "kinetic_energy": "Gd 51%, La 41%"}, {"frequency_cm-1": 164, "symmetry": "A", "relative_intensity": 0, "raman_active": true, "kinetic_energy": "La 65%, Gd 30%"}, {"frequency_cm-1": 167, "symmetry": "A", "relative_intensity": 0, "raman_active": true, "kinetic_energy": "La 54%, Gd 40%"}, {"frequency_cm-1": 169, "symmetry": "A", "relative_intensity": 0, "raman_active": true, "kinetic_energy": "La 52%, Gd 41%"}, {"frequency_cm-1": 174, "symmetry": "A", "relative_intensity": 1, "raman_active": true, "kinetic_energy": "La 57%, Gd 34%"}, {"frequency_cm-1": 174, "symmetry": "A", "relative_intensity": 1, "raman_active": true, "kinetic_energy": "La 60%, Gd 29%"}, {"frequency_cm-1": 175, "symmetry": "A", "relative_intensity": 0, "raman_active": true, "kinetic_energy": "La 60%, Gd 33%"}, {"frequency_cm-1": 176, "symmetry": "A", "relative_intensity": 0, "raman_active": true, "kinetic_energy": "La 60%, Gd 33%"}, {"frequency_cm-1": 178, "symmetry": "A", "relative_intensity": 0, "raman_active": true, "kinetic_energy": "La 71%, Gd 22%"}, {"frequency_cm-1": 179, "symmetry": "A", "relative_intensity": 2, "raman_active": true, "kinetic_energy": "La 73%, Gd 16%"}, {"frequency_cm-1": 183, "symmetry": "A", "relative_intensity": 0, "raman_active": true, "kinetic_energy": "La 79%"}, {"frequency_cm-1": 184, "symmetry": "A", "relative_intensity": 0, "raman_active": true, "kinetic_energy": "La 85%"}, {"frequency_cm-1": 216, "symmetry": "A", "relative_intensity": 4, "raman_active": true, "kinetic_energy": "La 64%, Gd 24%"}, {"frequency_cm-1": 216, "symmetry": "A", "relative_intensity": 1, "raman_active": true, "kinetic_energy": "La 65%, Gd 28%"}, {"frequency_cm-1": 216, "symmetry": "A", "relative_intensity": 0, "raman_active": true, "kinetic_energy": "La 69%, Gd 24%"}, {"frequency_cm-1": 225, "symmetry": "A", "relative_intensity": 92, "raman_active": true, "kinetic_energy": "O 85%", "motion": "stretches Gd–O and La–O"}, {"frequency_cm-1": 230, "symmetry": "A", "relative_intensity": 100, "raman_active": true, "kinetic_energy": "O 83%", "motion": "stretches Gd–O and La–O"}, {"frequency_cm-1": 233, "symmetry": "A", "relative_intensity": 95, "raman_active": true, "kinetic_energy": "O 80%, La 17%", "motion": "stretches La–O"}, {"frequency_cm-1": 249, "symmetry": "A", "relative_intensity": 2, "raman_active": true, "kinetic_energy": "O 96%", "motion": "stretches La–O"}, {"frequency_cm-1": 249, "symmetry": "A", "relative_intensity": 2, "raman_active": true, "kinetic_energy": "O 95%", "motion": "stretches Gd–O and La–O"}, {"frequency_cm-1": 251, "symmetry": "A", "relative_intensity": 3, "raman_active": true, "kinetic_energy": "O 95%", "motion": "stretches La–O"}, {"frequency_cm-1": 252, "symmetry": "A", "relative_intensity": 4, "raman_active": true, "kinetic_energy": "O 92%", "motion": "stretches La–O"}, {"frequency_cm-1": 253, "symmetry": "A", "relative_intensity": 3, "raman_active": true, "kinetic_energy": "O 93%", "motion": "stretches La–O"}, {"frequency_cm-1": 257, "symmetry": "A", "relative_intensity": 5, "raman_active": true, "kinetic_energy": "O 92%", "motion": "stretches La–O"}, {"frequency_cm-1": 258, "symmetry": "A", "relative_intensity": 6, "raman_active": true, "kinetic_energy": "O 92%", "motion": "stretches La–O"}, {"frequency_cm-1": 259, "symmetry": "A", "relative_intensity": 3, "raman_active": true, "kinetic_energy": "O 93%", "motion": "stretches La–O"}, {"frequency_cm-1": 264, "symmetry": "A", "relative_intensity": 3, "raman_active": true, "kinetic_energy": "O 96%", "motion": "stretches La–O"}, {"frequency_cm-1": 265, "symmetry": "A", "relative_intensity": 4, "raman_active": true, "kinetic_energy": "O 95%", "motion": "stretches La–O"}, {"frequency_cm-1": 266, "symmetry": "A", "relative_intensity": 4, "raman_active": true, "kinetic_energy": "O 96%"}, {"frequency_cm-1": 267, "symmetry": "A", "relative_intensity": 11, "raman_active": true, "kinetic_energy": "O 94%", "motion": "stretches La–O"}, {"frequency_cm-1": 269, "symmetry": "A", "relative_intensity": 5, "raman_active": true, "kinetic_energy": "O 95%", "motion": "stretches La–O"}, {"frequency_cm-1": 271, "symmetry": "A", "relative_intensity": 8, "raman_active": true, "kinetic_energy": "O 96%", "motion": "stretches La–O"}, {"frequency_cm-1": 272, "symmetry": "A", "relative_intensity": 5, "raman_active": true, "kinetic_energy": "O 95%", "motion": "stretches La–O"}, {"frequency_cm-1": 285, "symmetry": "A", "relative_intensity": 5, "raman_active": true, "kinetic_energy": "O 97%", "motion": "stretches La–O"}, {"frequency_cm-1": 286, "symmetry": "A", "relative_intensity": 2, "raman_active": true, "kinetic_energy": "O 97%", "motion": "stretches La–O"}, {"frequency_cm-1": 286, "symmetry": "A", "relative_intensity": 2, "raman_active": true, "kinetic_energy": "O 97%", "motion": "stretches La–O"}, {"frequency_cm-1": 289, "symmetry": "A", "relative_intensity": 0, "raman_active": true, "kinetic_energy": "O 97%", "motion": "stretches La–O and Gd–O"}, {"frequency_cm-1": 290, "symmetry": "A", "relative_intensity": 14, "raman_active": true, "kinetic_energy": "O 96%", "motion": "stretches La–O"}, {"frequency_cm-1": 291, "symmetry": "A", "relative_intensity": 12, "raman_active": true, "kinetic_energy": "O 96%", "motion": "stretches La–O"}, {"frequency_cm-1": 294, "symmetry": "A", "relative_intensity": 1, "raman_active": true, "kinetic_energy": "O 97%", "motion": "stretches La–O"}, {"frequency_cm-1": 296, "symmetry": "A", "relative_intensity": 3, "raman_active": true, "kinetic_energy": "O 97%", "motion": "stretches La–O"}, {"frequency_cm-1": 300, "symmetry": "A", "relative_intensity": 86, "raman_active": true, "kinetic_energy": "O 92%", "motion": "stretches La–O"}, {"frequency_cm-1": 303, "symmetry": "A", "relative_intensity": 72, "raman_active": true, "kinetic_energy": "O 93%", "motion": "stretches La–O"}, {"frequency_cm-1": 306, "symmetry": "A", "relative_intensity": 84, "raman_active": true, "kinetic_energy": "O 92%", "motion": "stretches La–O"}, {"frequency_cm-1": 307, "symmetry": "A", "relative_intensity": 30, "raman_active": true, "kinetic_energy": "O 94%", "motion": "stretches La–O"}, {"frequency_cm-1": 313, "symmetry": "A", "relative_intensity": 5, "raman_active": true, "kinetic_energy": "O 96%", "motion": "stretches La–O"}, {"frequency_cm-1": 315, "symmetry": "A", "relative_intensity": 1, "raman_active": true, "kinetic_energy": "O 96%", "motion": "stretches La–O"}, {"frequency_cm-1": 317, "symmetry": "A", "relative_intensity": 4, "raman_active": true, "kinetic_energy": "O 96%", "motion": "stretches La–O"}, {"frequency_cm-1": 321, "symmetry": "A", "relative_intensity": 2, "raman_active": true, "kinetic_energy": "O 96%", "motion": "stretches La–O"}, {"frequency_cm-1": 324, "symmetry": "A", "relative_intensity": 3, "raman_active": true, "kinetic_energy": "O 95%", "motion": "stretches La–O"}, {"frequency_cm-1": 326, "symmetry": "A", "relative_intensity": 2, "raman_active": true, "kinetic_energy": "O 96%", "motion": "stretches La–O"}, {"frequency_cm-1": 327, "symmetry": "A", "relative_intensity": 0, "raman_active": true, "kinetic_energy": "O 97%", "motion": "stretches La–O and Gd–O"}, {"frequency_cm-1": 329, "symmetry": "A", "relative_intensity": 0, "raman_active": true, "kinetic_energy": "O 96%", "motion": "stretches La–O"}, {"frequency_cm-1": 333, "symmetry": "A", "relative_intensity": 2, "raman_active": true, "kinetic_energy": "O 97%", "motion": "stretches La–O"}, {"frequency_cm-1": 337, "symmetry": "A", "relative_intensity": 2, "raman_active": true, "kinetic_energy": "O 97%", "motion": "stretches La–O"}, {"frequency_cm-1": 341, "symmetry": "A", "relative_intensity": 3, "raman_active": true, "kinetic_energy": "O 97%", "motion": "stretches La–O and Gd–O"}, {"frequency_cm-1": 342, "symmetry": "A", "relative_intensity": 5, "raman_active": true, "kinetic_energy": "O 97%"}, {"frequency_cm-1": 346, "symmetry": "A", "relative_intensity": 4, "raman_active": true, "kinetic_energy": "O 97%", "motion": "stretches La–O and Gd–O"}, {"frequency_cm-1": 348, "symmetry": "A", "relative_intensity": 4, "raman_active": true, "kinetic_energy": "O 98%", "motion": "stretches Gd–O and La–O"}, {"frequency_cm-1": 362, "symmetry": "A", "relative_intensity": 0, "raman_active": true, "kinetic_energy": "O 98%", "motion": "stretches La–O"}, {"frequency_cm-1": 366, "symmetry": "A", "relative_intensity": 0, "raman_active": true, "kinetic_energy": "O 98%", "motion": "stretches La–O"}, {"frequency_cm-1": 367, "symmetry": "A", "relative_intensity": 2, "raman_active": true, "kinetic_energy": "O 98%", "motion": "stretches La–O"}, {"frequency_cm-1": 371, "symmetry": "A", "relative_intensity": 0, "raman_active": true, "kinetic_energy": "O 98%", "motion": "stretches La–O and Gd–O"}, {"frequency_cm-1": 375, "symmetry": "A", "relative_intensity": 1, "raman_active": true, "kinetic_energy": "O 98%", "motion": "stretches La–O and Gd–O"}, {"frequency_cm-1": 375, "symmetry": "A", "relative_intensity": 0, "raman_active": true, "kinetic_energy": "O 98%", "motion": "stretches La–O and Gd–O"}, {"frequency_cm-1": 381, "symmetry": "A", "relative_intensity": 0, "raman_active": true, "kinetic_energy": "O 99%", "motion": "stretches La–O and Gd–O"}, {"frequency_cm-1": 381, "symmetry": "A", "relative_intensity": 0, "raman_active": true, "kinetic_energy": "O 99%", "motion": "stretches La–O and Gd–O"}, {"frequency_cm-1": 383, "symmetry": "A", "relative_intensity": 0, "raman_active": true, "kinetic_energy": "O 98%", "motion": "stretches Gd–O and La–O"}, {"frequency_cm-1": 389, "symmetry": "A", "relative_intensity": 1, "raman_active": true, "kinetic_energy": "O 99%", "motion": "stretches Gd–O and La–O"}, {"frequency_cm-1": 399, "symmetry": "A", "relative_intensity": 0, "raman_active": true, "kinetic_energy": "O 99%", "motion": "stretches La–O and Gd–O"}, {"frequency_cm-1": 400, "symmetry": "A", "relative_intensity": 0, "raman_active": true, "kinetic_energy": "O 99%", "motion": "stretches Gd–O and La–O"}, {"frequency_cm-1": 407, "symmetry": "A", "relative_intensity": 0, "raman_active": true, "kinetic_energy": "O 99%", "motion": "stretches Gd–O and La–O"}, {"frequency_cm-1": 457, "symmetry": "A", "relative_intensity": 0, "raman_active": true, "kinetic_energy": "O 97%", "motion": "stretches La–O and Gd–O"}, {"frequency_cm-1": 484, "symmetry": "A", "relative_intensity": 0, "raman_active": true, "kinetic_energy": "O 96%", "motion": "stretches La–O"}, {"frequency_cm-1": 487, "symmetry": "A", "relative_intensity": 0, "raman_active": true, "kinetic_energy": "O 97%", "motion": "stretches La–O"}, {"frequency_cm-1": 490, "symmetry": "A", "relative_intensity": 0, "raman_active": true, "kinetic_energy": "O 97%", "motion": "stretches La–O"}, {"frequency_cm-1": 507, "symmetry": "A", "relative_intensity": 5, "raman_active": true, "kinetic_energy": "O 97%", "motion": "stretches La–O and Gd–O"}, {"frequency_cm-1": 508, "symmetry": "A", "relative_intensity": 6, "raman_active": true, "kinetic_energy": "O 96%", "motion": "stretches La–O and Gd–O"}, {"frequency_cm-1": 511, "symmetry": "A", "relative_intensity": 4, "raman_active": true, "kinetic_energy": "O 97%", "motion": "stretches La–O and Gd–O"}, {"frequency_cm-1": 512, "symmetry": "A", "relative_intensity": 0, "raman_active": true, "kinetic_energy": "O 99%", "motion": "stretches La–O"}, {"frequency_cm-1": 519, "symmetry": "A", "relative_intensity": 0, "raman_active": true, "kinetic_energy": "O 99%", "motion": "stretches La–O and Gd–O"}, {"frequency_cm-1": 521, "symmetry": "A", "relative_intensity": 0, "raman_active": true, "kinetic_energy": "O 100%", "motion": "stretches La–O and Gd–O"}, {"frequency_cm-1": 530, "symmetry": "A", "relative_intensity": 0, "raman_active": true, "kinetic_energy": "O 97%", "motion": "stretches La–O and Gd–O"}, {"frequency_cm-1": 532, "symmetry": "A", "relative_intensity": 0, "raman_active": true, "kinetic_energy": "O 97%", "motion": "stretches La–O and Gd–O"}, {"frequency_cm-1": 533, "symmetry": "A", "relative_intensity": 0, "raman_active": true, "kinetic_energy": "O 97%", "motion": "stretches Gd–O and La–O"}, {"frequency_cm-1": 535, "symmetry": "A", "relative_intensity": 0, "raman_active": true, "kinetic_energy": "O 97%", "motion": "stretches La–O"}, {"frequency_cm-1": 540, "symmetry": "A", "relative_intensity": 0, "raman_active": true, "kinetic_energy": "O 98%", "motion": "stretches Gd–O and La–O"}]}, "structure": {"cell": {"a": 9.636, "b": 9.663, "c": 9.665, "alpha": 109.42, "beta": 109.34, "gamma": 109.43}, "sites": [["La", "1a", 0, 0, 0], ["La", "1a", 0.0011, 0.5035, 0.5103], ["La", "1a", 0.2249, 0.7523, 0.9771], ["La", "1a", 0.2512, 0.47, 0.2298], ["La", "1a", 0.4983, 0.4943, 0.0012], ["La", "1a", 0.5083, 0.0131, 0.5176], ["La", "1a", 0.7235, 0.7509, 0.4815], ["La", "1a", 0.7535, 0.0331, 0.2878], ["La", "1a", 0.7743, 0.25, 0.0316], ["La", "1a", 0.9771, 0.7293, 0.2574], ["Gd", "1a", 0.0337, 0.2824, 0.7562], ["Gd", "1a", 0.253, 0.9751, 0.7284], ["Gd", "1a", 0.2839, 0.2553, 0.5397], ["Gd", "1a", 0.4691, 0.221, 0.2594], ["Gd", "1a", 0.5277, 0.7785, 0.7553], ["Gd", "1a", 0.7481, 0.531, 0.7828], ["O", "1a", 0.0074, 0.7678, 0.036], ["O", "1a", 0.0354, 0.5123, 0.275], ["O", "1a", 0.038, 0.2647, 0.5016], ["O", "1a", 0.2299, 0.2359, 0.2793], ["O", "1a", 0.2362, 0.9858, 0.4755], ["O", "1a", 0.2543, 0.0233, 0.9809], ["O", "1a", 0.2531, 0.2258, 0.7697], ["O", "1a", 0.2676, 0.5336, 0.0121], ["O", "1a", 0.2748, 0.7352, 0.7477], ["O", "1a", 0.4633, 0.7354, 0.4875], ["O", "1a", 0.4729, 0.9697, 0.2443], ["O", "1a", 0.4844, 0.5283, 0.7579], ["O", "1a", 0.5117, 0.4659, 0.2493], ["O", "1a", 0.5194, 0.0343, 0.7762], ["O", "1a", 0.5408, 0.2814, 0.5357], ["O", "1a", 0.7252, 0.2722, 0.267], ["O", "1a", 0.7308, 0.4627, 0.9826], ["O", "1a", 0.7402, 0.767, 0.2363], ["O", "1a", 0.75, 0.9827, 0.0246], ["O", "1a", 0.7629, 0.7518, 0.7376], ["O", "1a", 0.78, 0.0372, 0.5543], ["O", "1a", 0.9544, 0.4812, 0.7371], ["O", "1a", 0.9855, 0.7556, 0.5299], ["O", "1a", 0.9888, 0.2316, 0.9602]], "relaxed_in": "r²SCAN", "starting_structure": "a guess, made by putting other elements into another crystal's structure, and relaxing or resizing it with learned potentials"}, "ground_state": {"method": "r²SCAN", "program": "dft", "energy_above_hull_meV_per_atom": 14, "magnetic_order": "ferrimagnetic", "kind_of_order_is_decided_in_this_method": false}, "notes_on_the_results": {"notes": ["The second strongest line, at 233 cm⁻¹, is 95% as strong as the strongest, so a small error could make them change places.", "The Born charges, as means over directions and each element's atoms, are 4.02 for La, 3.73 for Gd and −2.61 for O. A line's dipole needn't follow from the mean Born charges, since their principal values run from 2.99 to 4.71 for La and from −3.17 to −2.17 for O.", "The remaining notes are on the crystal's structure and ground state.", "The magnetic order is undecided, since the lowest states are too close to rank with confidence.", "The gap depends on the order: in r²SCAN and on the same k-points, another state, with opposed spins and no net moment, has a gap that is 0.06 eV wider."]}, "run_times": {"this_property": ["r²SCAN finite-difference Γ-point phonons with their ground state (40 atoms, 18 k-points, spin-polarised): 2.7 h on 16 vCPUs (Intel Xeon).", "r²SCAN single point with Berry-phase polarisation, 241 runs (40 atoms, 3×3×3 k-mesh, spin-polarised): 42 s to 2.3 min each on 16 vCPUs, summing to 4.6 h.", "HSE06 single point (40 atoms, 8 k-points, spin-polarised): 2.5 min on 16 vCPUs (AMD EPYC).", "HSE06 DFPT permittivity and Born charges with their ground state (40 atoms, 8 k-points, further k-points of its own for the field's response, spin-polarised): 21 min on 32 vCPUs (AMD EPYC).", "Together these used 129 vCPU-hours."]}}